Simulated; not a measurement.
{"formula": "K3TlSc2O6", "space_group": "C2/m", "property": "orbital make-up of the electronic states", "method": {"name": "r²SCAN, with Löwdin's projections of the states", "program": "our DFT code", "known_error": "In our tests on 61 crystals, our DFT code and VASP agreed within 0.05 eV on a centre and 1 point on a share nine times in ten, but another choice of orbitals often changes a share by 10 to 60% of itself, and typically moves a centre by 0.1 eV, or by 0.3 for an early metal's d and 0.7 for a metal's p."}, "notes": ["Our DFT code projects the states on free atoms' orbitals, made orthogonal by Löwdin's method, and our own script averages over energy, so counts and shares are approximate.", "A shell's centre is the mean energy of the middle 80% of its filled states, over all its element's atoms, and its marks are the means around their 10% and 90% points. Its count includes its share of the bonds, so a formally empty shell has one too.", "What a shell has below the lowest energy that is counted, as in the 2s bands of N, O and F, is left out, so its count can be short.", "Energies are from the valence-band top, and states are counted down to −12 eV, or −17 for K 3p and Tl 6s. A shell may have gaps between its marks, so its centre is a mean and needn't be a level. Weight in a distant band can pull a mark far out, and the centre too.", "The shares of the highest filled and the lowest empty state are means over any states that are degenerate with them. Those within 0.3 eV can differ, since a flatter band nearby can outweigh that state.", "The rest of the states lies in shells that aren't named, such as most elements' outer s, or in no orbital, as between the atoms. At the lowest empty state it is so large that the named shells are a poor description. Most metals' empty p shells aren't projected on, so their neighbours' counts and shares take in part of that weight.", "The d shell of Sc is wide enough to take in part of the neighbours' states, so its weight in the filled states can be too high.", "These states are calculated without spin–orbit coupling, which would split Tl 6p.", "The remaining notes are on the crystal's structure and ground state.", "The gap in r²SCAN is typically 20 to 30% too narrow, by our tests."], "values": {"filled_shells": {"K 3p": {"electrons_per_atom": 6.0, "centre_eV": -12.29, "lower_mark_eV": -12.9, "upper_mark_eV": -12.0}, "Tl 6s": {"electrons_per_atom": 0.9, "centre_eV": -5.03, "lower_mark_eV": -9.0, "upper_mark_eV": -4.6}, "Tl 6p": {"electrons_per_atom": 0.7, "centre_eV": -2.41, "lower_mark_eV": -2.8, "upper_mark_eV": -1.3}, "Sc 3d": {"electrons_per_atom": 1.2, "centre_eV": -1.94, "lower_mark_eV": -3.4, "upper_mark_eV": -0.9}, "O 2p": {"electrons_per_atom": 5.1, "centre_eV": -1.39, "lower_mark_eV": -2.9, "upper_mark_eV": -0.2}}, "shares_within_0.3_eV_of_the_valence_band_top_percent": {"O 2p": 92, "Sc 3d": 2, "the rest": 6}, "shares_within_0.3_eV_of_the_conduction_band_bottom_percent": {"O 2p": 33, "Tl 6s": 29, "Sc 3d": 5, "the rest": 33}, "shares_of_the_highest_filled_state_percent": {"O 2p": 94, "Sc 3d": 1, "the rest": 5}, "shares_of_the_lowest_empty_state_percent": {"O 2p": 29, "Tl 6s": 25, "Sc 3d": 4, "the rest": 41}}, "structure": {"cell": {"a": 5.69, "b": 9.857, "c": 6.42, "beta": 107.17}, "sites": [["K", "2a", 0, 0, 0], ["K", "4g", 0, 0.3363, 0], ["Tl", "2d", 0, 0.5, 0.5], ["Sc", "4h", 0, 0.1669, 0.5], ["O", "4i", 0.2073, 0, 0.6844], ["O", "8j", 0.2391, 0.3226, 0.6853]], "relaxed_in": "r²SCAN", "starting_structure": "a calculated one from the Alexandria database"}, "ground_state": {"method": "r²SCAN", "program": "our DFT code", "energy_above_hull_meV_per_atom": 30, "magnetic_order": "none"}, "notes_on_the_results": {"notes": ["The highest energy at which K 3p holds most of the states is −11.87 eV, and the next band begins 2.10 eV above that."]}, "run_times": {"this_property": ["Our DFT code, r²SCAN single point with density of states (12 atoms, 144 k-points, 1,296-point k-mesh for the density of states): 11 s on 16 vCPUs (AMD EPYC)."]}}